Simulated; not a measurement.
{"material": "amorphous SiO₂/largely crystalline HfO₂ with an oxide layer of 75% Al and 25% Pb", "family": "dipole layers between amorphous silica and largely crystalline hafnia", "design": {"dopant": "Pb", "codopant": "Al", "share": 75}, "added_cations_1e14_per_cm2": {"Al": 5.44, "Pb": 1.81}, "method": "Learned potentials made this structure. NEP89 quenched the two films, and PET-MAD relaxed them, and then, with every mass set to 25 u, melted the middle of the stack at 5000 K, held it at 3200 K for 4.5 ps, cooled it to 1400 K in 9 ps and then to 100 K, and relaxed it. r²SCAN at 500 eV (PAW, Γ point, dipole correction) then relaxed it for up to 12 steps, towards 0.12 eV/Å. Atoms tagged 0 stayed where the potentials put them, and those tagged 2 moved as one body. The undoped stacks' and crystalline oxides' values were calculated beforehand in the DFT code, with the same PAW files. A threshold shift is the vacuum step of a blank, which is the same stack with a layer of HfO₂, less this stack's.", "check_against_measurements": "This method missed its check: for six elements, differences between mean shifts were 0.32 V off, where 0.25 was allowed and predicting no change gives 0.44. That supports a large change's direction, and not its size. The other quantities are unchecked. Measured with Al alone, in other stacks: +40 mV for each 10¹⁴/cm² (Suarez-Segovia et al., IEEE Electron Device Letters), and +0.12 V for 0.56 nm of its oxide (Zheng et al., IEEE Transactions on Electron Devices, 2022). No measured shift was compared for Pb.", "limits": "There is no silicon channel, gate metal or fixed charge, and the layer was put at the interface by hand. The potentials have no explicit long-range electrostatics. PET-MAD's energies favour large dipoles more than r²SCAN's do, so it probably exaggerates differences between layers. The slab's free faces can set its gap. The melt's height is fixed by an assumed volume for each oxide, which the added thickness mostly repeats.", "note": "This is one small glass. Its step scatters from glass to glass by 0.6 to 1.2 V, depending on the layer, so only the mean of many is a prediction. A state's shares are as the DFT code divides it among the atoms, and another division would give other shares.", "zero_of_the_shifts": "The blank only adds HfO₂ to HfO₂, which should shift nothing, yet its vacuum step lies 0.26 ± 0.05 V from that of the stack with no layer, for an unknown cause. So the zero of these shifts is unsure by about that much, and those from the blank were mostly more negative than the measured ones. This layer's mean shift is negative from the blank and positive from the stack with no layer, so the calculation doesn't show which way it moves a threshold.", "threshold_shift_of_all_cells_V": {"mean": -0.208, "standard_error": 0.081, "cells": 128, "mean_from_the_stack_with_no_layer": 0.057}, "r2SCAN": {"vacuum_step_hafnia_less_silica_eV": -2.947, "slab_gap_eV": 3.438, "highest_filled_state_shares": {"O": 0.96, "Si": 0.03, "Hf": 0.0, "Al": 0.01, "Pb": 0.0}, "lowest_empty_state_shares": {"O": 0.39, "Si": 0.0, "Hf": 0.6, "Al": 0.0, "Pb": 0.0}, "threshold_shift_V": 0.948, "largest_force_left_eV_per_angstrom": 0.068, "dopants": {"Al": {"effective_coordination_number": 3.85, "oxygen_bond_angstrom": 1.752, "share_of_its_oxygens_on_Si": 0.37, "share_of_its_oxygens_on_Hf": 0.53}, "Pb": {"effective_coordination_number": 2.61, "oxygen_bond_angstrom": 2.309, "share_of_its_oxygens_on_Si": 0.33, "share_of_its_oxygens_on_Hf": 0.5}}, "Si_O_Si_bridges": 44, "oxygens_on_one_Si": 8, "O_O_bonds": 0}, "HSE06_on_that_structure": {"vacuum_step_hafnia_less_silica_eV": -3.077, "slab_gap_eV": 4.569}, "structure_from_the_learned_potentials": {"cell_angstrom": [10.5, 10.5, 29.0], "elements": "O O O O Si O O Si O O O Si O O Si O O Si O O O O O O O O O O Si O Si O Si O O Si O Si O O O O Si O Si O O Si O O Si Si Si O O Si O O O O O Si Si O Si Si O Si Si Si O O O O O O O O O O O Hf Hf O Hf Hf O O O O O O O O O O O O O Hf O Hf O Hf O O O Hf O O O O Hf O O O O O Hf O Hf O Hf Hf Hf Hf Hf Hf Hf Hf O O O Hf Hf O O Hf O O O Hf O Hf O O O O Al O O Al O Al O O Al O Al Al Pb O Pb", "tags": "1011110101001111001100110100100110001000100101010101011100000001010010011121111122212121112221212222221212111222111122121121111121221222222211121111111111111111111", "positions_angstrom": [[0.951, 1.61, 10.223], [8.316, 8.392, 5.56], [4.255, 3.552, 11.836], [0.666, 10.359, 12.374], [0.827, 1.393, 11.837], [7.702, 3.468, 12.154], [6.318, 6.711, 5.382], [3.777, 2.018, 11.974], [1.421, 1.264, 5.636], [6.152, 0.025, 10.612], [6.534, 1.057, 6.06], [5.37, 5.598, 6.073], [3.907, 9.365, 10.208], [4.114, 5.429, 9.948], [9.694, 6.426, 11.704], [4.012, 6.713, 16.077], [9.181, 1.003, 5.702], [1.27, 0.757, 8.932], [7.945, 10.107, 12.547], [8.36, 1.307, 10.607], [0.269, 9.429, 5.836], [5.67, 9.144, 5.868], [8.443, 5.948, 12.631], [3.171, 7.598, 8.572], [2.613, 5.385, 7.676], [5.994, 5.484, 11.752], [7.86, 4.992, 8.238], [8.038, 2.604, 7.418], [4.44, 5.109, 11.514], [3.978, 0.631, 5.836], [2.709, 4.539, 6.292], [9.285, 6.202, 10.143], [2.58, 8.577, 9.714], [3.137, 3.019, 6.589], [5.168, 0.045, 8.134], [8.206, 8.943, 8.46], [1.437, 9.688, 9.382], [0.126, 0.5, 6.219], [1.202, 4.577, 5.7], [2.591, 0.856, 8.006], [2.193, 2.014, 12.4], [9.595, 8.329, 7.882], [6.825, 8.054, 6.143], [3.455, 5.895, 12.561], [2.78, 1.459, 6.505], [4.034, 1.389, 10.479], [8.992, 4.563, 5.898], [7.2, 4.936, 12.687], [10.44, 6.802, 5.908], [4.432, 1.373, 13.293], [10.389, 5.257, 6.381], [0.311, 8.854, 12.946], [3.793, 6.082, 8.517], [0.553, 5.694, 12.169], [9.326, 3.638, 10.031], [7.694, 10.369, 11.002], [3.939, 5.173, 5.404], [8.042, 10.459, 7.895], [7.034, 8.044, 7.772], [0.086, 0.824, 7.831], [4.993, 6.322, 7.474], [9.786, 8.22, 6.266], [7.77, 4.099, 6.888], [8.219, 9.133, 10.054], [9.235, 4.966, 9.107], [4.806, 0.108, 9.764], [6.305, 4.276, 6.23], [5.329, 0.082, 6.511], [8.836, 2.702, 11.261], [7.97, 1.132, 6.783], [10.423, 5.112, 8.015], [1.98, 7.614, 10.797], [1.6, 8.008, 13.446], [0.035, 5.025, 17.852], [5.868, 7.044, 23.564], [10.058, 0.017, 19.986], [4.806, 3.61, 19.97], [7.942, 5.562, 18.231], [2.356, 1.804, 17.827], [2.574, 8.916, 17.81], [8.631, 1.793, 21.802], [1.911, 8.79, 23.19], [4.497, 0.041, 22.091], [4.14, 3.324, 15.754], [9.744, 3.543, 22.091], [6.274, 5.225, 19.503], [5.909, 5.287, 21.608], [7.951, 3.357, 16.53], [7.185, 0.643, 17.273], [4.923, 1.847, 18.107], [8.31, 7.039, 23.617], [3.058, 0.04, 23.615], [3.382, 5.291, 21.803], [7.358, 0.058, 19.806], [0.617, 7.042, 23.562], [10.088, 3.543, 19.984], [5.868, 3.54, 23.566], [0.66, 8.789, 21.606], [3.058, 3.54, 23.618], [1.91, 5.29, 23.19], [8.309, 0.04, 23.615], [7.163, 8.789, 23.192], [5.387, 4.746, 17.708], [1.911, 1.788, 23.191], [9.842, 1.79, 18.017], [0.659, 5.291, 21.604], [2.086, 0.1, 19.668], [1.042, 8.866, 19.386], [2.098, 7.13, 19.515], [3.381, 1.792, 21.802], [8.633, 8.79, 21.802], [8.63, 5.292, 21.801], [3.627, 3.471, 18.225], [6.944, 9.418, 15.152], [6.309, 2.161, 15.133], [4.87, 6.971, 19.603], [8.309, 3.542, 23.618], [5.909, 1.782, 21.609], [6.098, 4.075, 15.881], [0.658, 1.782, 21.607], [3.629, 7.174, 17.947], [5.234, 8.991, 17.787], [7.161, 1.789, 23.193], [6.28, 8.75, 19.562], [8.848, 10.418, 18.358], [1.139, 5.315, 19.449], [0.917, 1.821, 19.46], [9.045, 3.797, 18.219], [4.496, 3.542, 22.095], [3.607, 0.161, 18.181], [3.058, 7.04, 23.616], [5.909, 8.788, 21.608], [9.899, 9.076, 14.307], [9.747, 0.041, 22.089], [7.161, 5.29, 23.193], [3.381, 8.79, 21.801], [0.618, 3.542, 23.56], [4.496, 7.042, 22.092], [5.868, 0.042, 23.564], [0.617, 0.041, 23.562], [4.776, 10.472, 19.917], [6.205, 1.727, 19.589], [6.613, 4.908, 14.216], [9.747, 7.041, 22.089], [2.723, 5.285, 17.953], [9.889, 8.027, 11.924], [7.265, 7.008, 20.13], [10.066, 2.309, 12.27], [1.951, 6.751, 12.234], [7.957, 8.553, 18.278], [9.012, 0.788, 15.17], [7.779, 1.694, 15.949], [10.077, 7.103, 19.815], [5.963, 9.92, 16.423], [10.449, 9.36, 17.692], [7.37, 3.358, 19.439], [8.569, 7.038, 18.941], [4.415, 0.294, 16.086], [8.291, 9.889, 14.206], [4.616, 1.673, 14.973], [0.619, 10.431, 15.698], [2.122, 3.5, 19.678], [2.734, 5.38, 15.02]]}, "structure_after_r2SCAN": {"cell_angstrom": [10.5, 10.5, 29.0], "elements": "O O O O Si O O Si O O O Si O O Si O O Si O O O O O O O O O O Si O Si O Si O O Si O Si O O O O Si O Si O O Si O O Si Si Si O O Si O O O O O Si Si O Si Si O Si Si Si O O O O O O O O O O O Hf Hf O Hf Hf O O O O O O O O O O O O O Hf O Hf O Hf O O O Hf O O O O Hf O O O O O Hf O Hf O Hf Hf Hf Hf Hf Hf Hf Hf O O O Hf Hf O O Hf O O O Hf O Hf O O O O Al O O Al O Al O O Al O Al Al Pb O Pb", "tags": "1011110101001111001100110100100110001000100101010101011100000001010010011121111122212121112221212222221212111222111122121121111121221222222211121111111111111111111", "positions_angstrom": [[0.981, 1.642, 10.206], [8.316, 8.392, 5.56], [4.422, 3.57, 11.854], [0.825, 10.411, 12.356], [0.908, 1.455, 11.814], [7.788, 3.543, 12.134], [6.318, 6.711, 5.382], [3.854, 2.06, 11.924], [1.421, 1.264, 5.636], [6.157, 0.014, 10.633], [6.534, 1.057, 6.06], [5.37, 5.598, 6.073], [3.892, 9.409, 10.212], [4.112, 5.403, 9.935], [9.774, 6.479, 11.654], [4.218, 6.775, 15.889], [9.181, 1.003, 5.702], [1.27, 0.757, 8.932], [8.052, 10.139, 12.511], [8.343, 1.347, 10.596], [0.269, 9.429, 5.836], [5.67, 9.144, 5.868], [8.52, 6.054, 12.607], [3.214, 7.62, 8.548], [2.613, 5.385, 7.676], [6.086, 5.551, 11.642], [7.86, 4.992, 8.238], [8.038, 2.604, 7.418], [4.537, 5.122, 11.471], [3.978, 0.631, 5.836], [2.709, 4.539, 6.292], [9.302, 6.216, 10.127], [2.6, 8.594, 9.674], [3.137, 3.019, 6.589], [5.168, 0.045, 8.134], [8.206, 8.943, 8.46], [1.43, 9.691, 9.392], [0.126, 0.5, 6.219], [1.202, 4.577, 5.7], [2.591, 0.856, 8.006], [2.265, 2.131, 12.346], [9.595, 8.329, 7.882], [6.825, 8.054, 6.143], [3.546, 5.894, 12.523], [2.78, 1.459, 6.505], [4.083, 1.44, 10.433], [8.992, 4.563, 5.898], [7.288, 5.03, 12.592], [10.44, 6.802, 5.908], [4.492, 1.351, 13.217], [10.389, 5.257, 6.381], [0.487, 8.871, 12.845], [3.793, 6.082, 8.517], [0.612, 5.719, 12.139], [9.38, 3.642, 10.02], [7.713, 10.389, 10.979], [3.939, 5.173, 5.404], [8.042, 10.459, 7.895], [7.034, 8.044, 7.772], [0.086, 0.824, 7.831], [4.993, 6.322, 7.474], [9.786, 8.22, 6.266], [7.77, 4.099, 6.888], [8.231, 9.142, 10.053], [9.235, 4.966, 9.107], [4.828, 0.122, 9.752], [6.305, 4.276, 6.23], [5.329, 0.082, 6.511], [8.88, 2.717, 11.243], [7.97, 1.132, 6.783], [10.423, 5.112, 8.015], [2.013, 7.587, 10.728], [1.771, 8.026, 13.346], [0.389, 5.016, 17.603], [6.252, 7.054, 23.334], [10.402, 0.018, 19.746], [5.175, 3.625, 19.756], [8.297, 5.572, 18.016], [2.658, 1.815, 17.632], [2.892, 8.94, 17.623], [9.015, 1.802, 21.572], [2.295, 8.799, 22.96], [4.881, 0.05, 21.861], [4.382, 3.314, 15.663], [10.129, 3.552, 21.861], [6.639, 5.238, 19.289], [6.293, 5.297, 21.378], [8.224, 3.36, 16.314], [7.426, 0.672, 17.123], [5.225, 1.868, 17.913], [8.694, 7.048, 23.386], [3.443, 0.05, 23.385], [3.766, 5.3, 21.573], [7.731, 0.068, 19.596], [1.002, 7.052, 23.332], [10.435, 3.573, 19.744], [6.252, 3.55, 23.336], [1.045, 8.798, 21.375], [3.443, 3.55, 23.388], [2.294, 5.3, 22.96], [8.694, 0.049, 23.385], [7.547, 8.799, 22.962], [5.693, 4.809, 17.52], [2.295, 1.798, 22.961], [10.164, 1.804, 17.796], [1.043, 5.3, 21.374], [2.424, 0.119, 19.483], [1.379, 8.883, 19.155], [2.444, 7.148, 19.315], [3.766, 1.801, 21.572], [9.017, 8.799, 21.571], [9.014, 5.301, 21.57], [3.946, 3.49, 18.032], [7.222, 9.312, 15.08], [6.531, 2.14, 14.959], [5.229, 6.976, 19.434], [8.694, 3.551, 23.388], [6.293, 1.792, 21.378], [6.346, 4.065, 15.73], [1.042, 1.791, 21.376], [3.966, 7.206, 17.768], [5.534, 8.961, 17.622], [7.546, 1.798, 22.962], [6.653, 8.755, 19.351], [9.181, 10.439, 18.111], [1.478, 5.323, 19.213], [1.247, 1.836, 19.229], [9.382, 3.805, 17.964], [4.88, 3.551, 21.865], [3.915, 0.181, 18.009], [3.443, 7.049, 23.386], [6.294, 8.798, 21.378], [10.112, 9.048, 14.232], [10.131, 0.051, 21.859], [7.546, 5.3, 22.963], [3.766, 8.8, 21.571], [1.003, 3.552, 23.33], [4.881, 7.052, 21.862], [6.253, 0.051, 23.334], [1.002, 0.05, 23.332], [5.146, 10.489, 19.705], [6.563, 1.726, 19.342], [6.683, 5.003, 14.11], [10.131, 7.05, 21.859], [3.053, 5.301, 17.776], [10.016, 8.079, 11.843], [7.644, 7.02, 19.914], [10.108, 2.311, 12.258], [2.042, 6.732, 12.159], [8.304, 8.567, 18.057], [9.253, 0.743, 15.086], [8.012, 1.7, 15.766], [10.428, 7.11, 19.577], [6.216, 9.905, 16.266], [10.783, 9.377, 17.459], [7.723, 3.361, 19.197], [8.923, 7.053, 18.7], [4.68, 0.277, 15.945], [8.519, 9.846, 14.118], [4.824, 1.675, 14.857], [0.929, 10.446, 15.474], [2.464, 3.505, 19.486], [2.928, 5.393, 14.913]]}, "run_times": ["melt and quench of 2 cells with the learned potential PET-MAD, 64 runs (163 atoms): 2,264 to 5,360 s each on 4 vCPUs (AMD EPYC, Intel Xeon).", "r²SCAN relaxation, 128 runs (163 atoms): 98 to 851 s each on 16 vCPUs (AMD EPYC, Intel Xeon).", "HSE06 single point, 4 runs (163 atoms): 408 to 839 s each on 16 vCPUs (AMD EPYC, Intel Xeon)."]}